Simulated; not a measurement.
{"formula": "Sr2HgAsP", "space_group": "Cmc2_1", "property": "effective masses", "method": {"name": "r²SCAN+rVV10 without spin–orbit coupling or phonons, as the bare bands' conductivity masses, averaged over each edge's carriers at 300 K", "program": "The DFT code and BoltzTraP2 26.3.1", "known_error": "In our tests against HSE06 with spin–orbit coupling, r²SCAN's mean masses were 8% off for the electrons of 12 semiconductors and 13% off for the holes of nine, which were mostly too light."}, "notes": ["A carrier's mass is the harmonic mean over directions.", "The distance to the next band is the least at one k-point, among the states within 0.1 eV of the edge.", "The remaining notes are on the crystal's structure and ground state.", "Without spin–orbit coupling, a narrow gap in r²SCAN+rVV10 of a compound of Sb, Te, Hg or Tl can be too wide as well as too narrow."], "structure": {"cell": {"a": 4.379, "b": 16.557, "c": 7.584}, "sites": [["Sr", "4a", 0, 0.0347, 0], ["Sr", "4a", 0, 0.207, 0.3564], ["Hg", "4a", 0, 0.4016, 0.161], ["As", "4a", 0, 0.4331, 0.7929], ["P", "4a", 0, 0.1745, 0.7515]], "relaxed_in": "r²SCAN+rVV10", "starting_structure": "a calculated one from the Open Quantum Materials Database"}, "values": {"electron_mass_mₑ": 0.15, "electron_masses_by_direction_mₑ": {"along b": 0.12, "along c": 0.17, "along a": 0.18}, "electron_density_of_states_mass_mₑ": 0.14, "effective_density_of_conduction_states_at_300_K_per_cm3": 1.4e+18, "conduction_bottom_at": "Γ", "distance_to_the_next_conduction_band_eV": 0.74, "hole_mass_mₑ": 0.4, "hole_masses_by_direction_mₑ": {"along a": 0.18, "along b": 0.88, "along c": 1.3}, "hole_density_of_states_mass_mₑ": 0.53, "effective_density_of_valence_states_at_300_K_per_cm3": 9.8e+18, "valence_top_at": "Γ", "distance_to_the_next_valence_band_eV": 0.12}, "ground_state": {"method": "r²SCAN+rVV10", "program": "dft", "energy_above_hull_meV_per_atom": 0, "magnetic_order": "none"}, "run_times": {"this_property": ["r²SCAN+rVV10 single point with band energies, 6 runs (10 atoms, 80 k-points): from 12 s (bands at 45 k-points) to 33 s (bands at 153 k-points) on 16 vCPUs, summing to 1.8 min.", "BoltzTraP2, band interpolation and Boltzmann transport (10 atoms, 5 bands, 461 irreducible k-points): 14 s on 4 vCPUs (AMD EPYC).", "Together these used 29 vCPU-minutes."]}}